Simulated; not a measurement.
{"formula": "Ni8In2As", "space_group": "P4/mmm", "property": "electric field gradients and quadrupole couplings", "method": {"name": "r²SCAN", "program": "our DFT code", "known_error": "In our tests on 74 crystals, none a known magnet or with a U, 83 quadrupole couplings lay typically 10% from the measured ones, but small ones can be far off, and in four salts with nearly degenerate d orbitals Fe's Mössbauer splittings were mostly 1.6 to 3 times too large."}, "notes": ["The gradients are for atoms at rest. Vzz is the tensor's principal value of largest size. A coupling is the size of eQVzz/h, for the isotope's tabulated quadrupole moment Q (Stone, IAEA, INDC(NDS)-0833, 2021). A site's number counts its element's sites in the structure's order.", "Spin–orbit coupling is left out, which can move the gradients at and beside In. In our tests it moved some heavy elements' by next to nothing, and Bi's in Bi₂Se₃ by over half.", "The gradients are those of the magnetic state, whose order, uneven filling of the orbitals or slight distortion can give a site a gradient or an asymmetry that the structure's symmetry forbids. Where it makes a site's atoms differ, the largest is given. An NQR line leaves out the hyperfine field of that order, which would split it."], "caution": "Some of these results are doubtful; see the notes after them.", "values": {"sites": {"Ni1": {"Vzz_1e21_V_per_m2": -1.42, "asymmetry": 0.21, "isotope": "61Ni", "quadrupole_coupling_size_MHz": 5.56, "highest_NQR_line_MHz": 2.8}, "Ni2": {"Vzz_1e21_V_per_m2": -1.86, "asymmetry": 0.0, "isotope": "61Ni", "quadrupole_coupling_size_MHz": 7.3, "highest_NQR_line_MHz": 3.65}, "Ni3": {"Vzz_1e21_V_per_m2": -1.2, "asymmetry": 0.05, "isotope": "61Ni", "quadrupole_coupling_size_MHz": 4.69, "highest_NQR_line_MHz": 2.35}, "In": {"Vzz_1e21_V_per_m2": -1.06, "asymmetry": 0.0, "isotope": "115In", "quadrupole_coupling_size_MHz": 19.7, "highest_NQR_line_MHz": 3.28}, "As": {"Vzz_1e21_V_per_m2": 3.5, "asymmetry": 0.0, "Vzz_axis": "along c", "isotope": "75As", "quadrupole_coupling_size_MHz": 26.3, "highest_NQR_line_MHz": 13.2}}}, "structure": {"cell": {"a": 3.715, "c": 10.147}, "sites": [["Ni", "2e", 0, 0.5, 0.5], ["Ni", "2g", 0, 0, 0.3231], ["Ni", "4i", 0, 0.5, 0.1357], ["In", "2h", 0.5, 0.5, 0.3176], ["As", "1a", 0, 0, 0]], "relaxed_in": "r²SCAN", "starting_structure": "a guess, made by putting other elements into another crystal's structure, and relaxing or resizing it with learned potentials"}, "ground_state": {"method": "r²SCAN", "program": "our DFT code", "energy_above_hull_meV_per_atom": 33, "magnetic_order": "ferromagnetic", "kind_of_order_is_decided_in_this_method": false}, "notes_on_the_results": {"notes": ["By Löwdin's projections, As's p orbital along the axis of Vzz holds 1.29 electrons, and the two across it 1.32 each on average. These counts move charge from anions to cations, so they compare only between sites with like neighbours, and to about 0.03 electron. In our tests an imbalance of under 0.2 electron followed the gradient poorly.", "The gradient at Ni1, Ni2 and Ni3 is less sure than the known error says. In our repeats of gradients over 0.3 × 10²¹ V/m² that passed our other checks, our DFT code's and VASP's sizes differed by over a quarter at 17 of 48 sites of Ni and 12 of 44 of Ir, against 4% of all others.", "At Ni1, Ni2, Ni3 and In, a coarser mesh of k-points may change the gradient by up to a quarter, or by 0.04 × 10²¹ V/m² where it is small.", "The remaining notes are on the crystal's structure and ground state.", "The magnetic order is undecided, since the lowest states are too close to rank with confidence. DFT often gives a metal weak moments that the real one lacks, so this one's may not be real."]}, "run_times": {"this_property": ["Our DFT code, r²SCAN single point with electric field gradients, 2 runs (11 atoms, spin-polarised): 31 s (600 k-points) and 54 s (1,296 k-points) on 16 vCPUs (AMD EPYC).", "Our DFT code, r²SCAN single point (11 atoms, 784 k-points, spin-polarised): 57 s on 16 vCPUs (AMD EPYC).", "Together these used 38 vCPU-minutes."]}}